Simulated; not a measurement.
{"formula": "CuAg4S2", "space_group": "R-3m", "property": "optical response and colour of a metal", "method": {"name": "r²SCAN", "program": "dft", "known_error": "In our tests on 21 metals, its reflectance near 633 nm missed the measured one by 4 percentage points in the median, but by 19 to 28 in copper, TiN and AuAl₂, and in an earlier test by 38 in VN."}, "notes": ["The spectrum is that of independent particles, without local fields or spin–orbit coupling. The free electrons' damping isn't calculated, but taken as 0.1 eV. The transitions between bands are smeared by 0.1 eV, and their lifetimes, which would smooth peaks and dips, are left out.", "A reflectance is a flat surface's at normal incidence, and the colour is that of its mirror reflection in daylight. They and ε are means over polarisations. The film is free-standing and has that mean ε, and the sunlight is AM1.5G. The sphere is far smaller than the wavelength, and a value for a range is a mean over photon energy. The dip is the lowest clear local minimum from 390 to 750 nm, and its place is only rough.", "r²SCAN puts the filled d bands of Ag too high, so any transitions from them begin too low, in a true metal by some tenths of an eV.", "The lowest plasmon is taken as the first energy at which ε₁ rises through zero with an ε₂ under 2, or under 5 if that zero is sharp. The strongest peak of energy loss can lie far higher."], "structure": {"cell": {"a": 4.518, "c": 21.7}, "sites": [["Cu", "3a", 0, 0, 0], ["Ag", "6c", 0, 0, 0.2357], ["Ag", "6c", 0, 0, 0.3677], ["S", "6c", 0, 0, 0.1038]], "relaxed_in": "r²SCAN", "starting_structure": "a calculated one from the Alexandria database"}, "values": {"unscreened_plasma_energy_of_free_electrons_eV": 3.46, "least_unscreened_plasma_energy_over_polarisations_eV": 3.25, "polarisation_of_plasmon_and_onset": "along c", "lowest_plasmon_eV": 0.98, "interband_onset_eV": null, "width_of_clear_window_above_plasmon_eV": 0.0, "reflectance_percent": {"450 nm": 28, "550 nm": 33, "633 nm": 31, "650 nm": 30}, "permittivity_at_633_nm": {"ε1": 6.9, "ε2": 7.1}, "dip_in_reflectance": {"wavelength_nm": 490, "reflectance_percent": 24}, "interband_ε2": {"0.5 eV": 1.2, "0.75 eV": 2.2, "1 eV": 4.8, "1.25 eV": 6.2, "1.5 eV": 6.2, "2 eV": 7.3, "3 eV": 7.6, "5 eV": 8.8}, "colour_CIELAB": {"L*": 63, "a*": 1, "b*": 5, "C*": 6}, "sunlight_absorbed_by_an_opaque_piece_percent": 66, "daylight_through_a_10_nm_film_percent": 48, "width_of_hyperbolic_range_eV": 0.0, "absorption_of_a_small_sphere_in_water_um2_per_um3": {"400 to 700 nm": 13, "700 to 1350 nm": 8.8}, "mean_interband_ε2_from_800_to_2500_nm": 4.3}, "ground_state": {"method": "r²SCAN", "program": "dft", "energy_above_hull_meV_per_atom": 96, "magnetic_order": "none"}, "notes_on_the_results": {"notes": ["The free electrons' plasma energy is 3.46 eV (3.2 across c and 3.8 along c). The plasmon is given for light polarised along c, where the crystal conducts best. With the transitions between bands, the lowest plasmon lies at 0.98 eV, where that polarisation's ε₁ rises through zero and ε₂, with the free electrons' part, is 3.9. With such a loss a zero counts only if its width is under a fifth of its energy, and this one's width is 0.19 eV, which depends on the assumed damping. By axis, the lowest plasmons are: none under 8 eV (a zero at 0.84 eV is too damped) across c and 0.98 eV along c.", "Up to 8 eV, the mean ε₂ of the transitions between bands has local peaks of 8.7 at 2.2 eV, 11 at 4.1 eV and 8.8 at 5.0 eV. For light polarised along c, the ε₂ of the transitions between bands is already over 1 at 0.3 eV, the lowest energy that is looked at, so no onset is given. It is over 1 at the plasmon, so no clear window, in which it would stay under 1, opens there.", "At 633 nm, depending on the polarisation, it reflects 32% across c and 29% along c, a contrast of 3 points.", "Between 0.5 and 5 eV, a small sphere of it in water absorbs with its most prominent peak at 0.90 eV, where its cross-section for each volume is 15 μm² per μm³ and ε is −3.7 + 3.5i for the polarisation that absorbs most. By 5 eV that cross-section has risen further, to 39. The sphere's plasmon needs ε₁ near −3.5 and a small ε₂.", "From 5.09 eV to 6.21 eV, ε₁ is negative for one polarisation and positive for another, and that is the widest of several such stretches. But to count as hyperbolic it has to be larger in size than ε₂ in both, and no such range is 0.05 eV wide. Within that stretch it comes nearest at 5.41 eV, where ε is 2.4 + 8.8i across c and −2.0 + 7.9i along c."]}, "run_times": {"this_property": ["r²SCAN single point with independent-particle optics (7 atoms, 500 k-points, 92 bands, k·p interpolation between the k-points): 63 s on 4 vCPUs (Intel Xeon)."]}}